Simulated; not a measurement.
{"formula": "RbNa2NpBr6", "space_group": "R3", "property": "relaxed structure and formation energy", "method": {"name": "r²SCAN+rVV10", "program": "dft", "known_error": "On compounds of Pa to Cm in our tests, with or without rVV10, it missed over 50 measured formation enthalpies by 0.07 to 0.08 eV per atom and 147 volumes by 2.2% on average."}, "notes": ["A learned potential took the relaxation's first steps, and DFT finished it. No distortion of lower symmetry was looked for, except any that an order of spins or orbitals brings, so the crystal may be unstable against one.", "The values with spin–orbit coupling rest on a further run, with no atom moved and the spins started along c. All the others leave it out. With Pa to Cm we haven't tested the coupling's effect on the formation energy against measurement, and it can differ much between functionals and between programs.", "The hull is built from a list of measured and predicted phases of these elements, in the same method. Most of those were relaxed by a learned potential and then loosely by DFT, which in a few left the potential's cell as it was.", "In our tests the cohesive energies of Th to Cm missed by up to 1 eV per atom.", "A label such as Na1 counts that element's sites, in the structure's order.", "The formation energy is relative to bcc Rb, bcc Na, α-Np and solid Br₂.", "Our list of phases has no other structure of this formula, so none was compared.", "A partly filled 5f shell has several states in r²SCAN, and a calculation can end in one that is up to 0.1 eV per atom above the lowest, with another gap and another ranking of the magnetic orders.", "The moments on neptunium are the spins alone, without the orbital moment, which opposes the spin and is usually as large or larger. The real moments on neptunium, and their order, may be quite different, or they may vanish.", "Neptunium has no stable isotope, so this crystal is radioactive.", "r²SCAN+rVV10 can choose the wrong magnetic order, or give one to a crystal that really has none."], "caution": "Some of these results are doubtful; see the notes after them.", "structure": {"cell": {"a": 7.538, "c": 20.601}, "sites": [["Rb", "3a", 0, 0, 0], ["Na", "3a", 0, 0, 0.2042], ["Na", "3a", 0, 0, 0.7196], ["Np", "3a", 0, 0, 0.5262], ["Br", "9b", 0.0032, 0.3283, 0.1222], ["Br", "9b", 0.0922, 0.7463, 0.2863]], "relaxed_in": "r²SCAN+rVV10", "before_relaxation": {"source": "a calculated one from the Alexandria database", "space_group": "R3", "cell": {"a": 7.707, "c": 21.25}, "sites": [["Rb", "3a", 0, 0, 0], ["Na", "3a", 0, 0, 0.2013], ["Na", "3a", 0, 0, 0.7148], ["Np", "3a", 0, 0, 0.5216], ["Br", "9b", 0.0119, 0.3374, 0.1182], ["Br", "9b", 0.0872, 0.7328, 0.2783]]}}, "values": {"formation_energy_eV_per_atom": -1.863, "energy_above_hull_meV_per_atom": 56, "cohesive_energy_eV_per_atom": 3.55, "band_gap_eV": 1.94, "gap_is_direct": true, "least_direct_gap_eV": 1.94, "density_g_per_cm3": 4.17, "volume_Å3_per_atom": 33.8, "magnetic_order": "ferromagnetic", "kind_of_order_is_decided_in_this_method": false, "net_moment_μB_per_formula_unit": 4.0, "formation_energy_with_spin_orbit_eV_per_atom": -1.837, "band_gap_with_spin_orbit_eV": 1.89, "dimensions_of_bonding": 3, "is_polar": true, "nearest_neighbours_Å": {"Na–Br": 2.89, "Np–Br": 2.91, "Rb–Br": 3.31}, "neighbours": {"Rb": "6 Br (3 at 3.31 and 3 at 3.52 Å) [RbBr₆ octahedron, angles 75 to 112°]", "Na1": "6 Br (3 at 2.89 and 3 at 2.99 Å) [NaBr₆ octahedron, angles 82 to 99°]", "Na2": "6 Br (3 at 2.93 and 3 at 3.00 Å) [NaBr₆ octahedron, angles 78 to 99°]", "Np": "6 Br at 2.91 Å [NpBr₆ octahedron, angles 81 to 99°]", "Br1": "1 Np at 2.91 Å, 2 Na at 2.93 and 2.99 Å and 1 Rb at 3.52 Å", "Br2": "2 Na at 2.89 and 3.00 Å, 1 Np at 2.91 Å and 1 Rb at 3.31 Å"}, "shortest_distances_of_other_pairs_Å": {"Na–Np": 3.98}, "lowest_mixture_of_other_formulas": [{"formula": "NaBr", "space_group": "Fm-3m", "share_of_atoms": 0.4, "formation_energy_eV_per_atom": -1.8, "structure_is_from": "the Materials Project"}, {"formula": "Rb2NpBr5", "space_group": "Pnma", "share_of_atoms": 0.4, "formation_energy_eV_per_atom": -2.021, "structure_is_by_analogy": true}, {"formula": "NpBr3", "space_group": "P6_3/m", "share_of_atoms": 0.2, "formation_energy_eV_per_atom": -1.952, "structure_is_from": "the Materials Project"}], "energy_above_that_mixture_meV_per_atom": 56}, "notes_on_the_results": {"notes": ["Through its 6 Br, Na1 shares edges with 3 Np, and corners with 6 Na (Na–Br–Na 130 to 155°). Through its 6 Br, Na2 shares a face with 1 Np, and corners with 6 Na (Na–Br–Na 130 to 155°) and 3 Np. Through its 6 Br, Np shares a face with 1 Na, edges with 3 Na, and corners with 3 Na. That count leaves out Rb.", "The magnetic order is undecided, since the lowest states are too close to rank with confidence. The spins lie 7.5 Å or more apart and hardly couple, so they would be paramagnetic at all but the lowest temperatures.", "The band gap is direct, at Γ. Both edges of the gap belong to the majority spin. r²SCAN puts the filled 5f levels of neptunium too high and the empty ones too low, so the real gap may be much wider than r²SCAN's, as it was by 1.5 to 2 eV in our tests of three dioxides."]}, "run_times": {"relaxation_and_ground_state": ["The learned potential PET-OMat, first guess at the structure, which DFT may not use (10 atoms): 12 s on 4 vCPUs (AMD EPYC).", "r²SCAN+rVV10 single point, 3 runs (10 atoms, spin-polarised): from 45 s (25 k-points, light settings) to 3.3 min (3×3×3 k-mesh) on 4 vCPUs (Intel Xeon), summing to 4.8 min.", "r²SCAN+rVV10 single point, 6 runs (spin-polarised): from 36 s (20 atoms, 16 k-points, light settings) to 3.6 min (20 atoms, 64 k-points) on 16 vCPUs (Intel Xeon), summing to 8.7 min.", "r²SCAN+rVV10 relaxation (10 atoms, 3×3×3 k-mesh, spin-polarised, 11 steps): 4.8 min on 16 vCPUs (Intel Xeon).", "r²SCAN+rVV10 single point with band energies, 3 runs (10 atoms, spin-polarised): from 31 s (25 k-points, bands at 18 k-points) to 71 s (128 k-points, bands at 18 k-points) on 16 vCPUs, summing to 2.7 min.", "r²SCAN+rVV10+SOC single point with band energies (10 atoms, 25 k-points, bands at 18 k-points): 63 s on 16 vCPUs (Intel Xeon).", "Together these used 4.9 vCPU-hours."]}}